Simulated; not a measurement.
{"formula": "Pd2AuIn2", "space_group": "Cmc2_1", "property": "electric field gradients and quadrupole couplings", "method": {"name": "r²SCAN", "program": "our DFT code", "known_error": "These runs use's own PAW data, which differ from the ground state's."}, "notes": ["The gradients are for atoms at rest. Vzz is the tensor's principal value of largest size. A coupling is the size of eQVzz/h, for the isotope's tabulated quadrupole moment Q (Stone, IAEA, INDC(NDS)-0833, 2021). A site's number counts its element's sites in the structure's order.", "Spin–orbit coupling is left out, which can move the gradients at and beside Au and In. In our tests it moved some heavy elements' by next to nothing, and Bi's in Bi₂Se₃ by over half."], "values": {"sites": {"Pd1": {"Vzz_1e21_V_per_m2": 4.11, "asymmetry": 0.73, "isotope": "105Pd", "quadrupole_coupling_size_MHz": 65.7, "highest_NQR_line_MHz": 18.2}, "Pd2": {"Vzz_1e21_V_per_m2": -1.25, "asymmetry": 0.12, "isotope": "105Pd", "quadrupole_coupling_size_MHz": 20.0, "highest_NQR_line_MHz": 5.97}, "Au": {"Vzz_1e21_V_per_m2": 13.6, "asymmetry": 0.4, "Vzz_axis": "at 52° to its shortest bond (to In)", "isotope": "197Au", "quadrupole_coupling_size_MHz": 180, "highest_NQR_line_MHz": 92.5}, "In1": {"Vzz_1e21_V_per_m2": -7.15, "asymmetry": 0.75, "isotope": "115In", "quadrupole_coupling_size_MHz": 133, "highest_NQR_line_MHz": 21.2}, "In2": {"Vzz_1e21_V_per_m2": -12.3, "asymmetry": 0.64, "isotope": "115In", "quadrupole_coupling_size_MHz": 229, "highest_NQR_line_MHz": 36.9}}}, "structure": {"cell": {"a": 4.373, "b": 14.863, "c": 5.563}, "sites": [["Pd", "4a", 0, 0.0302, 0], ["Pd", "4a", 0, 0.1634, 0.4567], ["Au", "4a", 0, 0.3714, 0.2784], ["In", "4a", 0, 0.2162, 0.9775], ["In", "4a", 0, 0.4347, 0.7852]], "relaxed_in": "r²SCAN", "starting_structure": "a calculated one from the Alexandria database"}, "ground_state": {"method": "r²SCAN", "program": "our DFT code", "energy_above_hull_meV_per_atom": 30, "magnetic_order": "none"}, "notes_on_the_results": {"notes": ["By Löwdin's projections in our DFT code, Au's d orbitals hold 9.65 electrons, and dxy + dx²−y² − (dxz + dyz)/2 − dz² is −0.01, with z along the axis of Vzz. These counts move charge from anions to cations, so they compare only between sites with like neighbours, and to about 0.03 electron. A positive imbalance makes Vzz more positive, but uneven p orbitals, which aren't counted, often outweigh it.", "The gradient at Pd1 and Pd2 is what is left of large parts that cancel. In our repeats of gradients over 0.3 × 10²¹ V/m² that passed our other checks, our DFT code's and VASP's sizes differed by over a quarter at 3 of 36 sites of Pd.", "The gradient at Au is less sure than the known error says. Those of linear gold(I) were 11 to 38% too small, and those of square-planar gold(III) up to 1.9 mm/s off, most of all where the measured one is near zero.", "At Pd1, Pd2, In1 and In2, a coarser mesh of k-points may change the gradient by up to a quarter, or by 0.04 × 10²¹ V/m² where it is small."]}, "run_times": {"this_property": ["Our DFT code, r²SCAN single point with electric field gradients (10 atoms, 2,352 k-points): 2.9 min on 16 vCPUs (Intel Xeon).", "Our DFT code, r²SCAN single point with electric field gradients on a coarser k-mesh as a check (10 atoms, 1,050 k-points): 2.4 min on 4 vCPUs (Intel Xeon).", "Our DFT code, r²SCAN single point (10 atoms, 480 k-points): 74 s on 4 vCPUs (AMD EPYC).", "Together these used 60 vCPU-minutes."]}}